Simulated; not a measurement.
{"formula": "Ge2As2Te5", "space_group": "P-3m1", "property": "Seebeck coefficient against doping and temperature", "of": {"carriers": "holes"}, "method": {"name": "Boltzmann equation at a constant relaxation time, on HSE06's bands with spin–orbit coupling, as our own script fitted them to its levels and r²SCAN's", "program": "The DFT code and BoltzTraP2 26.3.1", "known_error": "In our tests on 16 doped crystals with gaps under 1 eV in r²SCAN, it missed 66 measured coefficients by 20 μV/K in the median, and nine in ten by under 70. Our checks add no k-points between the lines that a note describes, so a value can occasionally be off by several times what they show, above all where many bands cross near an edge, as in a supercell."}, "notes": ["Each mass is that of one parabolic band with as many holes and the same conductivity or Seebeck coefficient. Those are of the holes alone, and count the undoped crystal's own among them.", "The values without an axis are for grains of all orientations side by side.", "While one sign of carrier conducts, the coefficient depends on how the relaxation time changes with energy, and not on its length. The second set of values has scattering in proportion to the density of states, which in doped crystals missed measurements by more, nearly always falling short, and sometimes had the wrong sign.", "The highest power factor is sought among the dopings of 10¹⁷ to 10²¹ per cm³ that give the coefficient the carriers' own sign, and leave the Fermi level within 0.5 eV of the gap.", "Doping only moves the Fermi level in the static crystal's bands, which is crude at 10²¹ per cm³. Phonon drag and polarons are left out, and whether the crystal can be so doped or so heated isn't calculated.", "The remaining notes are on the crystal's structure and ground state.", "The ground state's two gaps alone don't show whether spin–orbit coupling has inverted the bands.", "With spin–orbit coupling a gap in r²SCAN+rVV10 is usually too narrow, unless the bands are inverted, so it needn't be nearer the real one than the gap without."], "caution": "Some of these results are doubtful; see the notes after them.", "values": {"net_doping_per_cm3": [1e+18, 1e+19, 1e+20, 1e+21], "seebeck_coefficient_microvolt_per_K": {"300 K": [489, 302, 158, 47], "600 K": [124, 396, 243, 78], "900 K": [-34, 82, 270, 110]}, "seebeck_coefficient_with_scattering_by_density_of_states_microvolt_per_K": {"300 K": [365, 176, 49, 36], "600 K": [-17, 267, 139, 55], "900 K": [-100, -22, 176, 72]}, "seebeck_coefficient_by_axis_microvolt_per_K": {"a": {"300 K": [498, 311, 162, 47], "600 K": [62, 391, 245, 78], "900 K": [-69, 46, 267, 110]}, "c": {"300 K": [469, 283, 149, 46], "600 K": [346, 409, 239, 77], "900 K": [105, 206, 277, 110]}}, "conductivity_over_relaxation_time_1e18_per_ohm_m_s": {"300 K": [0.16, 1.5, 13, 83], "600 K": [0.4, 1.2, 10, 73], "900 K": [2.7, 2.8, 8.8, 65]}, "conductivity_over_relaxation_time_by_axis_1e18_per_ohm_m_s": {"a": {"300 K": [0.16, 1.5, 14, 90], "600 K": [0.47, 1.2, 11, 79], "900 K": [3.2, 3.2, 9.5, 70]}, "c": {"300 K": [0.16, 1.5, 11, 70], "600 K": [0.26, 1.0, 8.9, 62], "900 K": [1.6, 1.9, 7.4, 55]}}, "undoped_seebeck_coefficient_microvolt_per_K": {"300 K": 12, "600 K": -17, "900 K": -47}, "undoped_seebeck_coefficient_with_scattering_by_density_of_states_microvolt_per_K": {"300 K": -72, "600 K": -123, "900 K": -108}, "undoped_seebeck_coefficient_by_axis_microvolt_per_K": {"a": {"300 K": -122, "600 K": -79, "900 K": -82}, "c": {"300 K": 536, "600 K": 250, "900 K": 91}}, "undoped_conductivity_over_relaxation_time_1e18_per_ohm_m_s": {"300 K": 0.0027, "600 K": 0.39, "900 K": 2.7}, "undoped_conductivity_over_relaxation_time_by_axis_1e18_per_ohm_m_s": {"a": {"300 K": 0.0033, "600 K": 0.48, "900 K": 3.2}, "c": {"300 K": 0.0017, "600 K": 0.22, "900 K": 1.6}}, "undoped_carriers_of_each_sign_per_cm3": {"300 K": 8700000000000000.0, "600 K": 1.6e+18, "900 K": 1.3e+19}, "fermi_level_below_the_valence_band_top_eV": {"300 K": [-0.07, -0.01, 0.07, 0.21], "600 K": [-0.19, -0.11, 0.02, 0.2], "900 K": [-0.21, -0.18, -0.05, 0.18]}, "conductivity_mass_in_electron_masses": {"300 K": [0.18, 0.19, 0.22, 0.34], "600 K": [0.25, 0.26, 0.27, 0.38], "900 K": [0.32, 0.32, 0.33, 0.43]}, "seebeck_mass_in_electron_masses": {"300 K": [0.96, 1.0, 1.4, 1.6], "600 K": [1.4, 1.4, 1.5, 1.3], "900 K": [1.5, 1.5, 1.5, 1.4]}, "highest_power_factor_over_relaxation_time_1e10_W_per_m_K2_s": {"300 K": 36, "600 K": 74, "900 K": 97}, "doping_at_that_power_factor_per_cm3": {"300 K": 2e+20, "600 K": 3e+20, "900 K": 4e+20}, "seebeck_coefficient_at_that_power_factor_microvolt_per_K": {"300 K": 115, "600 K": 164, "900 K": 173}, "gap_of_these_bands_eV": 0.37}, "structure": {"cell": {"a": 4.117, "c": 16.741}, "sites": [["Ge", "2d", "1/3", "2/3", 0.1053], ["As", "2c", 0, 0, 0.3181], ["Te", "1a", 0, 0, 0], ["Te", "2d", "1/3", "2/3", 0.4101], ["Te", "2d", "1/3", "2/3", 0.7925]], "relaxed_in": "r²SCAN+rVV10", "starting_structure": "a calculated one from the Materials Project"}, "ground_state": {"method": "r²SCAN+rVV10", "program": "dft", "energy_above_hull_meV_per_atom": 30, "magnetic_order": "none"}, "notes_on_the_results": {"notes": ["The bands are r²SCAN's, corrected by a fit to HSE06's own levels at 46 k-points. Near the edges the fit misses a point that is left out of it by about 10 meV, on average.", "The bands have a gap of 0.37 eV, against a gap of 0.17 eV in r²SCAN with spin–orbit coupling. HSE06 was made self-consistent on a thin k-mesh, which can widen a narrow gap by about 0.05 eV.", "The sums count the calculated bands' states within 1.2 eV of the band edges, with BoltzTraP2's limit on the Fermi function's argument (fd._FD_XMAX) set to 60. For the second set, our script finds the mean squared velocity at each energy in bins of 0.005 meV, on up to eight randomly shifted k-meshes.", "BoltzTraP2 interpolated the bands from 4,579 k-points that symmetry leaves distinct, and misses further points near the edges by about 1 meV. The crystal's lattice planes lie up to 16.7 Å apart, so each k-point near a band edge was put on a line of 16 across the zone, at right angles to those planes. As a check, the sums were repeated with lines of half as many, and with a Fourier series that is smoother from one line to the next, each time with other random shifts. That changes the given tables of Seebeck coefficients and conductivities by 2% or less, with a coefficient's size taken as at least 86 μV/K and at most 500.", "The undoped crystal's own electrons and holes change the coefficient by 10 μV/K or more up to 10¹⁹ per cm³ at 600 K and up to 10²⁰ at 900 K, and the second set's often at heavier doping and lower temperature too. Those values, of which some even have their sign reversed, hang on the gap, and on giving electrons and holes the same relaxation time.", "The undoped values hang on the gap, and the coefficient above all on the assumption that electrons and holes have the same relaxation time. At 300 K the two sets disagree even in its sign, so the bands alone don't settle it. At 300 K they hold only for a perfect crystal, since a real one's defects can outnumber so few carriers.", "The remaining notes are on the crystal's structure and ground state.", "In r²SCAN+rVV10, a gap as narrow as this crystal's is often half the real one, or less."]}, "run_times": {"this_property": ["r²SCAN single point, 2 runs (9 atoms): 9 s (225 k-points) and 11 s (72 k-points) on 4 vCPUs (AMD EPYC).", "r²SCAN single point with band energies, 2 runs (9 atoms, 144 k-points): 7 s (bands at 96 k-points) and 14 s (bands at 101 k-points) on 16 vCPUs.", "r²SCAN single point with band energies, 2 runs (9 atoms, 144 k-points, bands at 36 k-points): 12 to 14 s each on 4 vCPUs (AMD EPYC).", "r²SCAN+SOC single point with band energies, 50 runs (9 atoms, 98 k-points): from 26 s (bands at 4 k-points) to 6.6 min (bands at 103 k-points) on 16 vCPUs, summing to 2.9 h.", "Gaussian-process model of a hybrid's correction to the bands, 4 runs: 2 s each on 4 vCPUs (AMD EPYC), summing to 8 s.", "HSE06+SOC single point with band energies, 3 runs (9 atoms, 16 k-points, light settings): from 8.0 min (bands at 12 k-points) to 11 min (bands at 18 k-points) on 16 vCPUs (AMD EPYC), summing to 28 min.", "BoltzTraP2, band interpolation and Boltzmann transport (9 atoms, 10 bands, 4,579 irreducible k-points): 3.1 min on 16 vCPUs (Intel Xeon).", "BoltzTraP2, band interpolation and Boltzmann transport, 2 runs (9 atoms, 10 bands): 2.4 min (2,303 irreducible k-points) and 3.6 min (4,579 irreducible k-points) on 4 vCPUs.", "Together these used 55 vCPU-hours."]}}